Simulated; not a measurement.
{"material": "amorphous Nb₂O₅", "defect": "F in place of O", "method": "These results are calculated by density functional theory, in the hybrid HSE06 unless a key names another functional. The film is modelled by 6 periodic cells, with no surface, which were chosen from 8 for a low energy and a wide gap. First the learned potential PET-MAD-S 1.6 quenched them from the melt at about 60 K/ps, with springs to keep hot anions from pairing. r²SCAN then aged each by keeping whichever of over 100 local disturbances lowered it, and r²SCAN+rVV10 relaxed it to zero stress. Plain r²SCAN then relaxed its atoms once more. Each site is a random O atom of a cell. The film only relaxes about the defect, and isn't melted or annealed with it, so an impurity that was there during growth may be bonded otherwise. Our plane-wave PAW DFT code relaxed each charge at fixed volume and spin, first in r²SCAN (500 eV) from distorted starts and from the neighbouring charges' structures, and then in HSE06 (450 eV) from the best of those, at Γ. Spin–orbit coupling and zero-point motion are left out. Charged cells have Kumagai and Oba's correction, and vertical levels that of Gake et al., both in our own code, with the film's dielectric constants from perturbation theory in r²SCAN, at Γ in one to three of its cells.", "known_error": "In our tests, mostly on vacancies, H and main-group guests in oxides and nitrides, a site's thermodynamic level in HSE06 moved by 0.05 eV in VASP at the same structures (root mean square), by 0.2 in a cell four times as large, and by 0.2 with 60% more starts, which moved a mean of six sites by 0.1. Most hardly moved, and a few by 1 eV or more. Those starts moved HSE06's vertical levels by 0.4 eV, and formation energies in both HSE06 and r²SCAN by 0.2, apart from two sites in Si₃N₄. Where we compared them, HSE06's gaps of such cells lay from about 1.5 eV under measured ones (SiO₂ and AlN) to about 1 over (Nb₂O₅), so whether a level near an edge is in a real film's gap isn't settled.", "check_against_measurements": "In HSE06, eleven vertical levels in amorphous oxides were 0.9 eV from measured absorption, photoemission and detrapping energies (root mean square), which misses our bar of 0.6, though an absorption also has the attraction that these leave out. The error in a change was 1.2 eV, against 2.1 for predicting none. HSE06's thermodynamic levels in two silicate glasses failed against redox potentials in melts: under 80% of pairs were in order, and changes were worse than predicting none. A melt compensates each charge and these cells don't, and the errors follow the defect's charge, by about 1 eV for each unit.", "warnings": ["Some of these results are doubtful; see the notes after them."], "definitions": "A level is the Fermi level at which two relaxed charges are equal in energy, whatever barrier lies between them. A vertical level keeps the atoms of its first charge, and has no attraction between electron and hole. Each method's edges are its own highest filled and lowest empty levels of the same cell with nothing added. They can be tail states, and they and the film's own traps can lie on the miscoordinated atoms that a fast quench leaves. U is the level at which a charge gains an electron less that at which it loses one. It is given only at sites where every carrier is on or beside the defect, so its mean needn't be the difference of the mean levels. A carrier counts as spread if under about half of it lies in a sphere of 15 atoms' volume. So small a cell can't hold a shallow, hydrogen-like state. A state with no unpaired electron is spin-restricted. Each method has its own state of each charge, which is the lowest that it found, except that one with a spread carrier has to be 0.7 eV lower to count, and one with a carrier trapped elsewhere 0.5 eV. Charges that weren't tried can be lower, as the film itself can trap further carriers. A bond is any contact within 0.45 Å of the covalent radii's sum that no third atom bridges at over 80°. Formation energies have the Fermi level at the method's own valence edge, and exchange atoms with F₂ molecules and O₂ molecules. They leave out what the glass itself gained, where undoing the defect shows a gain. An atom's spin or share is that in its Voronoi cell.", "charges_tried": ["+1", "0", "−1"], "site": "6 of 6", "place_angstrom": [3.13, 1.52, 7.48], "bonds_of_the_O_that_was_there_in_r2scan": "Nb at 1.83, Nb at 2.02 Å", "the_host_cells_atoms_by_number_of_bonds_in_r2scan": {"Nb": {"5": 9, "6": 20, "7": 1}, "O": {"2": 53, "3": 22}}, "structure_before_relaxing_made_from_the_r2scan_host": {"lattice_angstrom": [[11.808, 0.078, 0.172], [0.081, 12.061, 0.189], [0.17, 0.193, 11.564]], "positions_angstrom": {"Nb1": [1.4, 2.1, 8.36], "Nb2": [10.5, 6.53, 1.92], "Nb3": [9.65, 1.28, 10.69], "Nb4": [4.35, 5.59, 1.29], "Nb5": [10.53, -0.18, 7.41], "Nb6": [2.66, 8.62, 11.53], "Nb7": [7.25, 11.59, 5.54], "Nb8": [3.78, 3.42, 11.04], "Nb9": [8.13, 6.07, 8.19], "Nb10": [0.38, 10.86, 0.09], "Nb11": [7.42, 11.78, 2.17], "Nb12": [10.66, 3.67, 7.76], "Nb13": [3.9, 12.07, 6.89], "Nb14": [3.47, 6.8, 9.14], "Nb15": [1.7, 10.19, 8.16], "Nb16": [0.68, 6.82, 7.58], "Nb17": [5.21, 10.24, 10.02], "Nb18": [7.76, 9.81, 8.14], "Nb19": [9.31, 5.23, 4.68], "Nb20": [3.85, 11.84, 0.8], "Nb21": [2.68, 10.87, 4.25], "Nb22": [6.18, 6.66, 3.49], "Nb23": [5.4, 8.5, 6.5], "Nb24": [10.26, 8.27, 10.38], "Nb25": [0.39, 8.08, 4.06], "Nb26": [10.78, 11.49, 3.69], "Nb27": [6.91, 3.83, 10.69], "Nb28": [8.99, 3.09, 1.9], "Nb29": [7.23, 8.33, 1.03], "Nb30": [9.76, 2.01, 5.07], "O31": [9.65, 0.31, 9.01], "O32": [8.76, 11.16, 7.08], "O33": [6.53, 8.37, 2.99], "O34": [4.56, 5.55, 3.13], "O35": [7.86, 4.0, 0.78], "O36": [9.3, 9.25, 8.92], "O37": [8.95, 4.15, 8.1], "O38": [3.54, 11.09, 2.6], "O39": [8.52, 8.05, 11.17], "O40": [2.12, 8.45, 7.82], "O41": [8.92, 11.32, 3.78], "O42": [4.06, 8.52, 9.94], "O43": [11.63, 10.32, 7.73], "O44": [5.38, 2.93, 10.02], "O45": [1.07, 11.57, 3.88], "O46": [8.59, 12.14, 0.4], "O47": [10.52, 1.47, 3.41], "O48": [10.65, 0.1, 5.48], "O49": [1.2, 9.24, 1.0], "O50": [8.76, 3.35, 3.97], "O51": [7.39, 7.77, 7.79], "O52": [10.42, 3.85, 5.63], "O53": [1.55, 10.18, 10.07], "O54": [5.68, 9.51, 8.2], "O55": [1.85, -0.2, 0.31], "O56": [0.6, 7.28, 5.76], "O57": [7.88, 1.55, 2.22], "O58": [11.63, 7.89, 9.05], "O59": [11.06, 9.59, 4.28], "O60": [0.93, 3.16, 7.03], "O61": [9.0, 7.5, 2.02], "O62": [0.61, 0.41, 8.04], "O63": [2.15, 5.81, 8.1], "O64": [5.83, 7.07, 5.28], "O65": [11.31, 5.48, 7.65], "O66": [4.27, 9.58, 5.63], "O67": [11.33, 2.8, 9.3], "O68": [7.06, 9.7, 6.09], "O69": [6.43, 11.58, 3.91], "O70": [2.22, 11.02, 6.42], "O71": [6.16, 9.24, 11.4], "O72": [7.09, 10.8, 9.58], "O73": [10.04, 2.34, 0.6], "O74": [3.72, 12.33, 5.03], "O75": [10.76, 6.7, 0.09], "O76": [7.69, 5.64, 3.65], "O77": [3.58, 10.91, 8.48], "O78": [8.21, 2.59, 10.23], "O79": [10.92, 9.77, 11.18], "O80": [10.13, 4.73, 2.36], "O81": [9.44, 6.61, 9.2], "O82": [2.89, 4.44, 0.81], "O83": [3.63, 1.73, 0.57], "O84": [8.56, 5.84, 6.23], "O85": [6.29, 6.77, 12.87], "O86": [10.43, 6.61, 4.22], "O87": [5.85, 12.08, 6.72], "O88": [8.09, 1.23, 5.4], "O89": [7.86, 10.03, 1.57], "O90": [5.8, 11.97, 1.4], "O91": [12.19, 7.25, 2.57], "O92": [4.55, 7.18, 7.61], "O93": [3.89, 10.16, 11.7], "O94": [3.44, 7.24, 1.1], "O95": [5.35, 4.08, 0.52], "O96": [11.53, 12.59, 11.05], "O97": [1.99, 9.0, 4.07], "O98": [11.13, 11.21, 1.91], "O99": [4.16, 5.46, 10.14], "O100": [2.41, 2.93, 9.84], "O101": [6.97, 5.29, 9.54], "O102": [1.99, 7.28, 10.41], "O103": [4.86, 12.02, 10.57], "O104": [10.28, 1.85, 7.01], "F105": [3.13, 1.52, 7.48]}}, "gap_in_hse06_ev": 4.32, "gap_in_r2scan_ev": 3.23, "levels": [{"charges": "+1/0", "above_valence_edge_in_hse06_ev": 3.75, "below_conduction_edge_in_hse06_ev": 0.56, "above_valence_edge_in_r2scan_ev": 3.03, "notes_on_hse06": ["Here a carrier lies mainly on the film's atoms beyond the defect's first neighbours at charge 0, in a trap that the film has anyway or that the defect made."]}, {"charges": "0/−1", "above_valence_edge_in_hse06_ev": 3.92, "below_conduction_edge_in_hse06_ev": 0.4, "above_valence_edge_in_r2scan_ev": 3.26, "notes_on_hse06": ["Here a carrier lies mainly on the film's atoms beyond the defect's first neighbours at charge 0 and −1, in a trap that the film has anyway or that the defect made."]}], "states_in_hse06": [{"charge": "+1", "unpaired_electrons": 0, "lowest_of_the_charges_tried_at_fermi_levels": "below 3.75 eV", "formation_energy_in_hse06_ev": -3.92, "formation_energy_in_r2scan_ev": -3.11, "correction_included_in_hse06_ev": -0.01, "bonds_of_the_added_F": "Nb at 1.85 Å", "other_minima": [{"uncorrected_energy_over_this_in_hse06_ev": 0.07, "unpaired_electrons": 0}], "unpaired_electrons_tried_in_either_method": [0], "starts": {"HSE06": 2, "r²SCAN": 9}, "largest_force_ev_per_angstrom": 0.044, "relaxed_positions_of_atoms_that_moved_over_0.15_angstrom": {"Nb1": [0.79, 1.91, 9.18], "Nb4": [4.28, 5.69, 1.06], "Nb7": [7.43, 11.46, 5.42], "Nb8": [3.7, 3.21, 11.28], "Nb13": [4.15, 11.9, 6.73], "Nb14": [3.47, 6.96, 9.17], "Nb19": [8.99, 5.18, 4.8], "Nb20": [3.77, 11.73, 0.88], "Nb21": [2.58, 11.02, 4.28], "Nb22": [5.95, 6.61, 3.46], "Nb23": [5.53, 8.49, 6.59], "Nb25": [0.53, 8.21, 4.08], "Nb27": [6.74, 3.75, 10.68], "O34": [4.37, 5.63, 2.94], "O35": [7.72, 3.88, 0.74], "O37": [9.01, 4.25, 8.25], "O39": [8.59, 8.17, 11.23], "O42": [3.95, 8.72, 9.89], "O44": [5.18, 2.94, 10.03], "O45": [1.04, 11.75, 3.8], "O52": [10.21, 3.86, 5.79], "O60": [0.83, 3.08, 7.8], "O61": [8.83, 7.31, 2.02], "O62": [0.73, 0.35, 8.15], "O64": [5.58, 7.15, 5.21], "O66": [4.49, 9.79, 5.94], "O67": [10.81, 2.77, 9.54], "O75": [10.82, 6.94, 0.21], "O76": [7.39, 5.51, 3.75], "O77": [3.56, 11.07, 8.39], "O78": [7.99, 2.42, 10.24], "O79": [10.92, 9.92, 11.07], "O80": [10.14, 4.68, 1.99], "O83": [3.65, 1.65, 0.87], "O84": [8.33, 5.82, 6.37], "O86": [10.14, 6.38, 4.17], "O87": [6.05, 12.0, 6.61], "O91": [12.08, 7.23, 2.77], "O93": [3.95, 10.1, 11.84], "O94": [3.29, 7.29, 1.03], "O96": [11.65, 12.77, 10.97], "O97": [2.14, 9.1, 4.07], "O99": [4.3, 5.93, 10.39], "O100": [2.25, 2.57, 10.2], "F105": [3.71, 1.52, 7.22]}}, {"charge": "0", "unpaired_electrons": 1, "carriers": "some trapped elsewhere in the film", "lowest_of_the_charges_tried_at_fermi_levels": "above 3.75 eV and below 3.92 eV", "formation_energy_in_hse06_ev": -0.16, "formation_energy_in_r2scan_ev": -0.08, "bonds_of_the_added_F": "Nb at 1.86 Å", "atoms_with_most_spin": [{"atom": "Nb7", "spin": 0.69, "from_the_added_atom_angstrom": 4.8, "bonds": "O at 1.82, O at 2.02, O at 2.04, O at 2.09, O at 2.19, O at 2.21 Å"}], "other_minima": [{"uncorrected_energy_over_this_in_hse06_ev": 0.08, "unpaired_electrons": 1}], "unpaired_electrons_tried_in_either_method": [1], "starts": {"HSE06": 4, "r²SCAN": 15}, "largest_force_ev_per_angstrom": 0.017, "relaxed_positions_of_atoms_that_moved_over_0.15_angstrom": {"Nb1": [0.81, 1.9, 9.16], "Nb4": [4.29, 5.69, 1.01], "Nb6": [2.55, 8.7, 11.46], "Nb7": [7.46, 11.5, 5.39], "Nb8": [3.72, 3.16, 11.29], "Nb9": [8.11, 6.08, 8.36], "Nb13": [4.16, 11.99, 6.76], "Nb14": [3.51, 6.96, 9.12], "Nb15": [1.77, 10.35, 8.14], "Nb19": [8.97, 5.19, 4.81], "Nb20": [3.8, 11.69, 0.92], "Nb21": [2.62, 11.0, 4.33], "Nb22": [5.9, 6.61, 3.45], "Nb25": [0.51, 8.22, 4.09], "Nb27": [6.76, 3.73, 10.69], "O33": [6.36, 8.29, 2.92], "O34": [4.35, 5.62, 2.9], "O35": [7.74, 3.9, 0.74], "O37": [9.02, 4.23, 8.26], "O39": [8.58, 8.2, 11.21], "O42": [3.93, 8.72, 9.87], "O44": [5.2, 2.9, 10.04], "O45": [1.07, 11.71, 3.81], "O50": [8.9, 3.41, 3.86], "O51": [7.38, 7.77, 7.95], "O52": [10.2, 3.88, 5.8], "O60": [0.85, 3.09, 7.8], "O61": [8.8, 7.3, 2.01], "O62": [0.77, 0.35, 8.15], "O64": [5.49, 7.16, 5.18], "O66": [4.38, 9.82, 5.82], "O67": [10.83, 2.76, 9.53], "O68": [7.13, 9.58, 6.14], "O75": [10.81, 6.99, 0.21], "O76": [7.35, 5.52, 3.79], "O77": [3.58, 11.06, 8.39], "O78": [8.01, 2.4, 10.25], "O79": [10.91, 9.95, 11.05], "O80": [10.16, 4.69, 1.93], "O81": [9.41, 6.63, 9.36], "O82": [2.81, 4.4, 0.67], "O83": [3.64, 1.62, 0.9], "O84": [8.33, 5.82, 6.4], "O86": [10.11, 6.38, 4.16], "O87": [5.98, 11.98, 6.68], "O91": [12.07, 7.23, 2.77], "O93": [3.93, 10.08, 11.84], "O94": [3.27, 7.27, 1.01], "O95": [5.24, 3.97, 0.53], "O96": [11.66, 12.77, 10.96], "O97": [2.12, 9.09, 4.08], "O99": [4.34, 5.95, 10.37], "O100": [2.27, 2.53, 10.2], "F105": [3.68, 1.6, 7.28]}}, {"charge": "−1", "unpaired_electrons": 2, "carriers": "some trapped elsewhere in the film", "lowest_of_the_charges_tried_at_fermi_levels": "above 3.92 eV", "formation_energy_in_hse06_ev": 3.76, "formation_energy_in_r2scan_ev": 3.18, "correction_included_in_hse06_ev": 0.02, "bonds_of_the_added_F": "Nb at 1.85 Å", "atoms_with_most_spin": [{"atom": "Nb7", "spin": 0.71, "from_the_added_atom_angstrom": 4.7, "bonds": "O at 1.80, O at 2.04, O at 2.04, O at 2.12, O at 2.20, O at 2.20 Å"}, {"atom": "Nb10", "spin": 0.52, "from_the_added_atom_angstrom": 6.1, "bonds": "O at 1.96, O at 1.98, O at 1.98, O at 2.02, O at 2.04, O at 2.09 Å"}, {"atom": "Nb26", "spin": 0.15, "from_the_added_atom_angstrom": 6.7, "bonds": "O at 1.81, O at 1.90, O at 2.01, O at 2.04, O at 2.08, O at 2.11 Å"}], "other_minima": [{"uncorrected_energy_over_this_in_hse06_ev": 0.23, "unpaired_electrons": 0}, {"uncorrected_energy_over_this_in_hse06_ev": 0.42, "unpaired_electrons": 0}], "unpaired_electrons_tried_in_either_method": [0, 2], "starts": {"HSE06": 3, "r²SCAN": 19}, "largest_force_ev_per_angstrom": 0.039, "relaxed_positions_of_atoms_that_moved_over_0.15_angstrom": {"Nb1": [0.96, 1.97, 9.29], "Nb4": [4.35, 5.74, 1.1], "Nb5": [10.3, -0.22, 7.35], "Nb7": [7.4, 11.51, 5.33], "Nb8": [3.83, 3.23, 11.4], "Nb13": [4.11, 12.16, 6.78], "Nb15": [1.88, 10.37, 8.19], "Nb20": [3.78, 11.71, 0.94], "O34": [4.52, 5.66, 2.97], "O40": [2.05, 8.6, 7.78], "O42": [3.96, 8.69, 9.88], "O43": [11.75, 10.7, 7.89], "O50": [8.91, 3.38, 3.91], "O60": [0.91, 3.05, 7.8], "O62": [1.45, 0.47, 8.47], "O64": [5.7, 7.06, 5.2], "O67": [10.87, 2.78, 9.52], "O75": [10.8, 6.88, 0.1], "O77": [3.75, 11.01, 8.38], "O78": [8.08, 2.48, 10.27], "O79": [10.89, 9.89, 11.06], "O80": [10.14, 4.75, 2.12], "O83": [3.76, 1.65, 0.95], "O96": [11.7, 12.81, 10.93], "O99": [4.35, 5.89, 10.41], "O100": [2.33, 2.77, 10.32], "O104": [10.46, 1.79, 7.02], "F105": [3.8, 1.82, 7.23]}}], "notes_on_the_results": {"warnings": ["A later check found that this learned potential's quench tends to leave Nb₂O₅ too open. We haven't tested how that affects the defects."]}}